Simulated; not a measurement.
{"step": "HCOOH* → HCO* + OH*", "covered_by": "(MeCp)*, 3 in the cell, or 1.9 a nm²", "abbreviations": {"MeCp": "methylcyclopentadienyl, C6H7"}, "face": "Ru(0001)", "about": "Part of a network of reactions for the thermal atomic layer deposition of Ru on itself. The slab was cut from the crystal at rev-vdW-DF2's lattice (a = 2.711, c = 4.276 Å), and is 6.4 Å thick, with its lowest 50% of atoms held. In rev-vdW-DF2's tests of this slab with Cl, CO and an adatom, a finer k-mesh than the energies' moved an energy of adsorption by up to 0.01 eV (0.5%), a wider cell (where the site was the same) by 0.01 eV (0.6%), and more held layers by 0.07 eV (3.3%), where the percentages are of those energies' mean size.", "method": "Plane-wave PAW DFT in our DFT code. rev-vdW-DF2 made the structures and vibrations, from starts that learned potentials proposed, and r²SCAN+rVV10, optB88-vdW and RPBE are single points on those structures. optB88-vdW is close kin to rev-vdW-DF2, so their agreement shows little. RPBE has no dispersion, so it binds large fragments too weakly, to the slab and to each other. A star marks what is adsorbed. Energies are electronic, with no zero-point energy unless they say so. PET-MAD ran with D3 dispersion. The slab is Ru100, with its lowest 50 atoms held, in a cell of 1.59 nm² by 22.5 Å, with a dipole correction. Its k-mesh is 2×2 shifted for structures and 3×3 shifted for energies, which are extrapolated from a Gaussian smearing of 0.2 eV. Each energy had a search for lower electronic states. rev-vdW-DF2's also tested for a magnet, and the other methods have spin only where it found one. In a bond or a structure the slab's atoms are marked (s) and the layer's (l), and z is from the slab's highest atom under the layer alone. Atoms count as bonded within 1.22 times the sum of their covalent radii plus 0.1 Å, and hollows of different stacking aren't told apart. Wavenumbers are with the slab held still, so by the reduced mass the stretch of a bond to one of its atoms is too low, by up to about half where that atom is much the lighter. The layer is held still too, so the stretch of a heavy atom's bond to one of its light atoms can be several times too low. The layer's copies are spectators, and whatever the equation names is added to them. Every structure has that same count, which stay whole on the slab but are arranged anew, and its energy is taken against the layer alone, as its own search arranged it, which needn't be the lowest way. What is added can squeeze the spectators into the rest of a small cell, which can cost more than on a wide face at this coverage. Only a metal atom that is added, bare or in a complex, may bond to spectators, and not if one of its ligands is their like. Any other bond to one counts as another species, and so as another step. Whether such a layer would form, or last at a process's temperature, isn't tested here. Each reactant and product is at its lowest found, in a cell of its own with the whole layer.", "the_layer_alone_in_rev-vdW-DF2": {"copies_by_their_bonds": {"C to 1 Ru (×5)": 2, "C to 1 Ru (×4); C to 2 Ru": 1}}, "search": "The learned potential PET-MAD began 18 scans and 40 guesses with the bonds half made, tried tops in 64 further arrangements of the spectators, and refined the lowest. DFT tried 3 of its lowest paths, and a lower one may exist. Moves between sites, of the spectators too, are taken to be faster than the step.", "known_errors": ["Against 15 barriers of small molecules on Ru, Rh, Ir and NiAl, derived from measurements (three are those of functionals that match molecular beams, one of them RPBE), the mean absolute error was 0.41 eV (46% of the mean size) in rev-vdW-DF2, 0.50 (55%) in r²SCAN+rVV10, 0.35 (39%) in optB88-vdW and 0.16 (18%) in RPBE. On average rev-vdW-DF2 put the 7 from the gas 0.56 eV (77%) too low, the 5 splittings on the surface 0.29 eV (31%) too low and the 3 recombinations 0.28 eV (22%) too high. In rev-vdW-DF2, 29 differences between them of over 0.2 eV (0.87 on average) were 58% off, and 86% had the right sign. So rev-vdW-DF2 missed our pass mark (0.2 eV and 25%, with differences under 50% off and 85% right in sign). RPBE met it. Trends between faces are barely tested. No measured case had a halogen, a precursor or a large ligand, or was on Mo or a silicide.", "That check is of clean faces. Among spectators only two values were checked, water's binding among O on Ru and CO's barrier to burning among O on Rh (with 0.44 of a layer, against the measured 0.5), and the mean absolute error was 0.18 eV (20% of the mean size) in rev-vdW-DF2, 0.33 (37%) in r²SCAN+rVV10, 0.18 (21%) in optB88-vdW and 0.27 (30%) in RPBE. These are too few for a pass.", "A lower arrangement may exist. A fragment that is no step's reactant has seldom had such a start.", "Of 161 random states and tops on covered faces, a search twice as long from another seed found one lower by over 0.1 eV for 29 (18%), by 1.12 eV at most, and only a higher one for 25. It found one for 1 of the 2 that had none.", "In 14 random cases with no spin in the narrower cells, VASP's r²SCAN+rVV10 gave the saddles' heights over their two ends within 0.008 eV of this program's on average (1.0% of their mean size), and 0.04 eV at worst."], "outcome": "The top is a saddle that was converged on DFT's forces, with a negative curvature along its mode. DFT relaxations from its two sides gave the structures before and after it. Those could stop at 0.05 eV/Å, so either may be a shelf and no true minimum.", "top_above_the_reactants_eV": {"covered": {"rev-vdW-DF2": 0.3, "r²SCAN+rVV10": 0.29, "optB88-vdW": 0.28, "RPBE": 0.52, "range": "0.24 eV, 69% of their mean size (0.02 eV without RPBE)"}, "clean": {"rev-vdW-DF2": 0.26, "r²SCAN+rVV10": 0.23, "optB88-vdW": 0.25, "RPBE": 0.57}}, "top_above_the_free_molecule_eV": {"covered": {"rev-vdW-DF2": -0.51, "r²SCAN+rVV10": -0.69, "optB88-vdW": -0.58, "RPBE": 0.49, "range": "1.18 eV, 208% of their mean size (0.18 eV without RPBE)", "signs": "differ, but only by RPBE's"}, "clean": {"rev-vdW-DF2": -0.58, "r²SCAN+rVV10": -0.79, "optB88-vdW": -0.61, "RPBE": 0.38}}, "top_above_the_products_eV": {"covered": {"rev-vdW-DF2": 0.94, "r²SCAN+rVV10": 1.04, "optB88-vdW": 0.92, "RPBE": 0.84, "range": "0.20 eV, 21% of their mean size (0.12 eV without RPBE)"}}, "reaction_energy_eV": {"covered": {"rev-vdW-DF2": -0.63, "r²SCAN+rVV10": -0.75, "optB88-vdW": -0.64, "RPBE": -0.32, "range": "0.43 eV, 74% of their mean size (0.12 eV without RPBE)", "signs": "agree"}}, "rise_of_the_top_from_the_clean_face_eV": {"rev-vdW-DF2": 0.07, "r²SCAN+rVV10": 0.1, "optB88-vdW": 0.02, "RPBE": 0.1, "range": "0.08 eV, of values near zero (0.08 eV without RPBE)", "signs": "too near zero to tell"}, "rates": {"about": "By transition-state theory, at kT/h over the highest in free energy of the top and the two sides, with no tunnelling, diffusion or count of equivalent paths. Where two fragments meet, a constant is per site, and is to be multiplied by both coverages. The adsorbate's atoms vibrate harmonically on a rigid slab, with imaginary modes and those under 50 cm⁻¹ raised to that, which understates the entropy of what is loosely bound. They leave out the layer's own vibrations and the entropy of its arrangements.", "°C": [200, 300, 400], "forward": {"rev-vdW-DF2_zero_point_change_to_the_top_eV": -0.04, "rev-vdW-DF2_prefactor_over_the_top_at_300_°C_per_s": "1.0e+12", "log10_rate_constant_per_s": {"rev-vdW-DF2": [9.2, 9.7, 10.1], "r²SCAN+rVV10": [9.3, 9.8, 10.2], "optB88-vdW": [9.5, 9.9, 10.3], "RPBE": [6.9, 7.8, 8.5], "range": [2.6, 2.1, 1.8], "range_without_RPBE": [0.3, 0.2, 0.2]}}, "backward": {"rev-vdW-DF2_zero_point_change_to_the_top_eV": 0.02, "rev-vdW-DF2_prefactor_over_the_top_at_300_°C_per_s": "1.6e+12", "log10_rate_constant_per_s": {"rev-vdW-DF2": [2.0, 3.8, 5.0], "r²SCAN+rVV10": [0.9, 2.9, 4.3], "optB88-vdW": [2.2, 3.9, 5.2], "RPBE": [3.0, 4.6, 5.7], "range": [2.1, 1.7, 1.4], "range_without_RPBE": [1.3, 1.0, 0.9]}}, "from_the_gas": {"about": "Of an ideal gas that is trapped at every collision, and then either leaves or takes this step, on 15 sites a nm². It assumes a free way to where the path begins, which may be a ready hole in the layer, so the real chance may be orders of magnitude lower.", "collisions_per_site_and_s_at_10_Pa": [12000.0, 11000.0, 10000.0], "log10_chance_per_collision_if_the_way_in_is_free": {"rev-vdW-DF2": [-0.1, -0.3, -0.7], "r²SCAN+rVV10": [0.0, 0.0, -0.1], "optB88-vdW": [0.0, -0.1, -0.3], "RPBE": [-9.7, -8.7, -8.0], "range": [9.7, 8.7, 7.9], "range_without_RPBE": [0.1, 0.3, 0.6]}}}, "in_rev-vdW-DF2": {"apart": {"HCOOH*": "O to 1 Ru", "HCO*": "C to 1 Ru; O to 1 Ru", "OH*": "O to 2 Ru"}, "along_the_path": {"before": {"eV_against_the_top_on_the_structures_mesh": -0.17, "parting_C2–O4_Å": 1.52, "bonded": "O to 1 Ru (×2); C to 1 Ru"}, "top": {"eV_against_the_top_on_the_structures_mesh": 0.0, "parting_C2–O4_Å": 1.98, "bonded": "O to 1 Ru (×2); C to 1 Ru"}, "after": {"eV_against_the_top_on_the_structures_mesh": -0.68, "parting_C2–O4_Å": 3.29, "bonded": "O to 1 Ru; C to 1 Ru; O to 2 Ru"}}, "at_the_top": {"bonds_to_the_slab_Å": {"O1–Ru(s)": [2.13], "C2–Ru(s)": [2.07], "O4–Ru(s)": [2.09]}, "own_bonds_Å": {"O1–C2": 1.29, "C2–H3": 1.11, "O4–H5": 0.98}, "bader_charge_e": -0.85, "bader_charges_e": {"O1": -1.1, "C2": 0.67, "H3": 0.04, "O4": -0.98, "H5": 0.52}, "work_function_eV": {"the_layer_alone": 3.84, "with_it": 3.84}, "wavenumbers_cm-1": "266i 137 158 202 353 371 395 502 651 714 912 1187 1249 2856 3603", "to_the_nearest_spectators_Å": ["H3–H(l) 2.31", "O1–H(l) 2.42", "O4–H(l) 2.59"], "structure_Å": "O1 0.00 0.00 1.93; C2 0.28 -1.26 1.83; H3 0.60 -1.76 2.76; O4 -1.54 -2.04 1.98; H5 -1.97 -1.26 2.38; Ru(s) -0.44 0.43 -0.10; Ru(s) 0.85 -1.91 -0.05; Ru(s) -1.84 -1.94 -0.08; H(l) 2.90 -1.80 2.54; H(l) -0.11 2.28 2.74; H(l) -3.52 -3.62 2.48"}}, "notes": ["Some of the clean face's values are from a cell of another width."], "doubts": ["The barrier to getting through the layer from the gas has no estimate here, and may be what limits this step.", "Some of these results are doubtful; see the notes after them."], "notes_on_the_results": {"doubts": ["In rev-vdW-DF2 2 of 4 starts of HCO* didn't stay as they were. The lowest of those became CO* + H*, 1.02 eV below the given state, which may be short-lived."]}, "run_times": ["a search for a fragment's layers with the learned potential PET-MAD (217 atoms): 6,153 s on 16 vCPUs (AMD EPYC).", "anneals by molecular dynamics, and relaxations with a learned potential, and not DFT (139 atoms): 61 s on one shared H100.", "relaxations with a learned potential, and not DFT (139 atoms): 2 s on one shared H100.", "rev-vdW-DF2 relaxation of a slab in our DFT code, 4 runs (139 atoms): 289 to 749 s each on 16 vCPUs (AMD EPYC).", "rev-vdW-DF2 single point on a slab in our DFT code, with a search for lower electronic states, 4 runs (139 to 144 atoms): 71 to 1,580 s each on 16 vCPUs (AMD EPYC, Intel Xeon).", "a search for a fragment's poses with the learned potential PET-MAD (105 atoms): 618 s on 16 vCPUs (AMD EPYC).", "a search for a step's saddles with the learned potential PET-MAD, 2 runs (105 to 144 atoms): 1,029 to 1,603 s each on 16 vCPUs (AMD EPYC).", "a search for a fragment's poses among spectators with the learned potential PET-MAD (144 atoms): 817 s on 16 vCPUs (Intel Xeon).", "rev-vdW-DF2 search for a saddle and its ends in our DFT code, with the learned potential PET-MAD choosing the steps (144 atoms): 3,983 s on 16 vCPUs (Intel Xeon).", "r²SCAN+rVV10 single point on a slab in our DFT code, with a search for lower electronic states, 2 runs (139 to 144 atoms): 326 to 377 s each on 16 vCPUs (AMD EPYC).", "optB88-vdW single point on a slab in our DFT code, with a search for lower electronic states, 2 runs (139 to 144 atoms): 137 to 230 s each on 16 vCPUs (Intel Xeon).", "RPBE single point on a slab in our DFT code, with a search for lower electronic states, 2 runs (139 to 144 atoms): 64 to 130 s each on 16 vCPUs (AMD EPYC, Intel Xeon).", "rev-vdW-DF2 force constants of an adsorbate by finite differences in our DFT code (144 atoms): 1,369 s on 16 vCPUs (Intel Xeon)."]}